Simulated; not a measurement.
{"formula": "Ba2CdWO6", "space_group": "Fm-3m", "property": "relaxed structure and formation energy", "method": {"name": "r²SCAN", "program": "dft", "known_error": "On oxides and halides in our tests, it missed measured formation enthalpies by 0.07 eV per atom and volumes by 1% on average. Its competing phases and elements may have used any of our builds. Put on one zero, their energies agreed within 0.13 meV per atom in nine of ten, but about one magnetic run in fifty ended in another state."}, "notes": ["A learned potential took the relaxation's first steps, and DFT finished it. No distortion of lower symmetry was looked for, except any that an order of spins or orbitals brings, so the crystal may be unstable against one.", "The values with spin–orbit coupling rest on a further run, with no atom moved. All the others leave it out.", "The hull is built from a list of measured and predicted phases of these elements, in the same method. Most of those were relaxed by a learned potential and then loosely by DFT, which in a few left the potential's cell as it was.", "In our tests the cohesive energies of 22 transition metals missed by 0.4 eV per atom on average, and a compound carries its elements' errors in proportion.", "The formation energy is relative to bcc Ba, hcp Cd, bcc W and O₂ molecules.", "In a wide-gap oxide of Ti, V, Nb, Ta, Mo or W, the gap in r²SCAN is typically 0 to 15% below the measured edge of absorption, by our tests.", "With spin–orbit coupling a gap in r²SCAN is usually too narrow, so it needn't be nearer the real one than the gap without."], "values": {"formation_energy_eV_per_atom": -2.642, "energy_above_hull_meV_per_atom": 0, "cohesive_energy_eV_per_atom": 5.66, "band_gap_eV": 3.52, "gap_is_direct": false, "least_direct_gap_eV": 3.71, "density_g_per_cm3": 7.57, "volume_Å3_per_atom": 14.62, "magnetic_order": "none", "formation_energy_with_spin_orbit_eV_per_atom": -2.636, "band_gap_with_spin_orbit_eV": 3.42, "least_direct_gap_with_spin_orbit_eV": 3.62, "dimensions_of_bonding": 3, "is_polar": false, "nearest_neighbours_Å": {"W–O": 1.92, "Cd–O": 2.26, "Ba–O": 2.96}, "neighbours": {"Ba": "12 O at 2.96 Å [BaO₁₂ cuboctahedron]", "Cd": "6 O at 2.26 Å [CdO₆ octahedron]", "W": "6 O at 1.92 Å [WO₆ octahedron]", "O": "1 W at 1.92 Å, 1 Cd at 2.26 Å (W–O–Cd 180°) and 4 Ba at 2.96 Å"}, "shortest_distances_of_other_pairs_Å": {"Ba–Cd": 3.62, "Ba–W": 3.62}, "lowest_mixture_of_other_formulas": [{"formula": "Ba2WO5", "space_group": "Pnma", "share_of_atoms": 0.8, "formation_energy_eV_per_atom": -2.951, "structure_is_from": "the Materials Project"}, {"formula": "CdO", "space_group": "Fm-3m", "share_of_atoms": 0.2, "formation_energy_eV_per_atom": -1.257, "structure_is_from": "the Materials Project"}], "energy_above_that_mixture_meV_per_atom": -30}, "structure": {"cell": {"a": 8.363}, "sites": [["Ba", "8c", 0.25, 0.25, 0.25], ["Cd", "4a", 0, 0, 0], ["W", "4b", 0.5, 0.5, 0.5], ["O", "24e", 0.2704, 0, 0]], "relaxed_in": "r²SCAN", "before_relaxation": {"source": "a calculated one from the Open Quantum Materials Database", "space_group": "Fm-3m", "cell": {"a": 8.374}, "sites": [["Ba", "8c", 0.25, 0.25, 0.25], ["Cd", "4a", 0, 0, 0], ["W", "4b", 0.5, 0.5, 0.5], ["O", "24e", 0.2693, 0, 0]]}}, "notes_on_the_results": {"notes": ["Through its 12 O, Ba shares faces with 6 Ba, 4 Cd and 4 W, and corners with 12 Ba. Through its 6 O, Cd shares faces with 8 Ba, and corners with 6 W. Through its 6 O, W shares faces with 8 Ba, and corners with 6 Cd.", "Another structure of this formula, one from Alexandria in space group I4/m, lies 1 meV per atom below the crystal, which counts as a tie, and has nearly the same volume.", "No moments survive from a start with parallel spins.", "The band gap is indirect, from a point near k = (0.48, 0.48, 0.1) to X. The least direct gap lies at X. Here k is in the reciprocal axes of the conventional cell."]}, "run_times": {"relaxation_and_ground_state": ["The learned potential PET-MAD, first guess at the structure, which DFT may not use (10 atoms): 11 s on 4 vCPUs (AMD EPYC).", "r²SCAN single point, 3 runs (10 atoms): from 7 s (4×4×4 k-mesh) to 13 s (4×4×4 k-mesh, spin-polarised) on 4 vCPUs (Intel Xeon), summing to 30 s.", "r²SCAN relaxation (10 atoms, 4×4×4 k-mesh, 4 steps): 9 s on 4 vCPUs (Intel Xeon).", "r²SCAN single point with band energies, 2 runs (10 atoms, 4×4×4 k-mesh): 12 s (bands at 34 k-points) and 12 s (bands at 24 k-points) on 4 vCPUs (Intel Xeon).", "r²SCAN+SOC single point with band energies (10 atoms, 4×4×4 k-mesh, bands at 8 k-points): 16 s on 4 vCPUs (Intel Xeon).", "r²SCAN+SOC single point with band energies (10 atoms, 4×4×4 k-mesh, with a search for the band edges over many further k-points): 6 s on 16 vCPUs (Intel Xeon).", "Together these used 7.6 vCPU-minutes."]}}